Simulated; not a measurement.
{"formula": "SbBr11", "space_group": "P-1", "property": "electric field gradients and quadrupole couplings", "method": {"name": "r²SCAN+rVV10", "program": "dft", "known_error": "In our tests on 74 crystals, 83 quadrupole couplings of various elements lay typically 10% from the measured ones, and within 25% four times in five, though small ones can be far off."}, "notes": ["The gradients are for atoms at rest. Vzz is the tensor's principal value of largest size. A coupling is the size of eQVzz/h, for the isotope's tabulated quadrupole moment Q (Stone, IAEA, INDC(NDS)-0833, 2021). A site's number counts its element's sites in the structure's order.", "Spin–orbit coupling is left out, which can move the gradients at and beside Sb. In our tests it moved some heavy elements' by next to nothing, and Bi's in Bi₂Se₃ by over half.", "The remaining notes are on the crystal's structure and ground state.", "The gap of a halide in r²SCAN+rVV10 is typically 25 to 35% too narrow, by our tests."], "caution": "The crystal's structure or ground state is in some doubt; see the notes after the results.", "structure": {"cell": {"a": 7.138, "b": 8.05, "c": 7.419, "alpha": 92.18, "beta": 110.31, "gamma": 86.56}, "sites": [["Sb", "1a", 0, 0, 0], ["Br", "1g", 0, 0.5, 0.5], ["Br", "2i", 0.1196, 0.6959, 0.0526], ["Br", "2i", 0.2249, 0.0351, 0.8029], ["Br", "2i", 0.2877, 0.0761, 0.3257], ["Br", "2i", 0.3438, 0.4156, 0.7392], ["Br", "2i", 0.4731, 0.3423, 0.2819]], "relaxed_in": "r²SCAN+rVV10", "starting_structure": "a calculated one from the Alexandria database"}, "values": {"sites": {"Sb": {"Vzz_1e21_V_per_m2": 10.9, "asymmetry": 0.19, "isotope": "121Sb", "quadrupole_coupling_size_MHz": 144, "highest_NQR_line_MHz": 42.8}, "Br1": {"Vzz_1e21_V_per_m2": 116, "asymmetry": 0.07, "Vzz_axis": "towards a neighbouring Br", "isotope": "79Br", "quadrupole_coupling_size_MHz": 867, "highest_NQR_line_MHz": 434}, "Br2": {"Vzz_1e21_V_per_m2": 59.8, "asymmetry": 0.09, "Vzz_axis": "towards a neighbouring Sb", "isotope": "79Br", "quadrupole_coupling_size_MHz": 446, "highest_NQR_line_MHz": 224}, "Br3": {"Vzz_1e21_V_per_m2": 57.1, "asymmetry": 0.06, "Vzz_axis": "towards a neighbouring Sb", "isotope": "79Br", "quadrupole_coupling_size_MHz": 427, "highest_NQR_line_MHz": 213}, "Br4": {"Vzz_1e21_V_per_m2": -41.1, "asymmetry": 0.78, "Vzz_axis": "at 90° to its shortest bond (to Sb)", "isotope": "79Br", "quadrupole_coupling_size_MHz": 307, "highest_NQR_line_MHz": 168}, "Br5": {"Vzz_1e21_V_per_m2": -63.7, "asymmetry": 0.5, "Vzz_axis": "at 90° to its shortest bond (to Br)", "isotope": "79Br", "quadrupole_coupling_size_MHz": 475, "highest_NQR_line_MHz": 247}, "Br6": {"Vzz_1e21_V_per_m2": 112, "asymmetry": 0.08, "Vzz_axis": "towards a neighbouring Br", "isotope": "79Br", "quadrupole_coupling_size_MHz": 839, "highest_NQR_line_MHz": 420}}}, "ground_state": {"method": "r²SCAN+rVV10", "program": "dft", "energy_above_hull_meV_per_atom": 13, "magnetic_order": "none"}, "notes_on_the_results": {"notes": ["By Löwdin's projections, Br1's p orbital along the axis of Vzz holds 1.02 electrons, and the two across it 1.98 each on average; Br5's p orbital along the axis of Vzz holds 1.99 electrons, and the two across it 1.45 each on average; Br6's p orbital along the axis of Vzz holds 1.05 electrons, and the two across it 1.97 each on average. These counts move charge from anions to cations, so they compare only between sites with like neighbours, and to about 0.03 electron. In our tests such counts followed large changes of a gradient, but not always those of about 10%.", "The remaining notes are on the crystal's structure and ground state.", "The crystal's relaxation moved far from the starting structure."]}, "run_times": {"this_property": ["r²SCAN+rVV10 single point with electric field gradients (12 atoms, 120 k-points): 13 s on 16 vCPUs (Intel Xeon).", "r²SCAN+rVV10 single point (12 atoms, 120 k-points): 11 s on 16 vCPUs (Intel Xeon).", "Together these used 6.4 vCPU-minutes."]}}